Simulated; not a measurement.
{"formula": "FeCr2O4", "space_group": "Fd-3m", "property": "the elastic constants, and the bulk, shear and Young's moduli, in HSE06", "method": {"name": "small strains in HSE06, starting from the crystal as relaxed in HSE06", "program": "dft", "run_in": "HSE06", "as_run": ["The DFT code strained the relaxed crystal in HSE06. Its stresses aren't corrected for its coarse k-mesh, since r²SCAN may not hold this insulator's state."], "in_general": "The crystal is relaxed in HSE06, with D3 dispersion if its ground state is in HSE06+D3 or has layers, chains or molecules, and strained slightly along each independent direction, in its magnetic order. Each cell's atoms are relaxed on a coarse k-mesh, and r²SCAN's change of stress on a fine one corrects for that, except in magnetic, correlated or nearly gapless insulators. The moduli are Hill's means at 0 K. The DFT code relaxes the crystal and each strained cell's atoms, and gives the stresses. Our own scripts combine them and fit the constants."}, "notes": ["The DFT code strained the relaxed crystal in HSE06. Its stresses aren't corrected for its coarse k-mesh, since r²SCAN may not hold this insulator's state."], "structure": {"origin_choice": 2, "cell": {"a": 8.369}, "sites": [["Fe", "8a", 0.125, 0.125, 0.125], ["Cr", "16d", 0.5, 0.5, 0.5], ["O", "32e", 0.2628, 0.2628, 0.2628]], "relaxed_in": "HSE06", "starting_structure": "a measured one from the Crystallography Open Database"}, "values": {"bulk_modulus_in_HSE06_in_GPa": 196, "shear_modulus_in_HSE06_in_GPa": 69, "Young's_modulus_in_HSE06_in_GPa": 186}, "notes_on_the_results": {"notes": ["Elastic constants in GPa (atoms relaxed under strains of about 1%, averaged over magnetic domains): C₁₁ = 258, C₁₂ = 166, C₄₄ = 90.9.", "A polycrystal, by Hill's mean: bulk modulus 196 GPa, shear modulus 69.1 GPa, Young's modulus 186 GPa, Poisson's ratio 0.34."]}, "run_times": {"this_calculation": ["HSE06 relaxation in a fixed cell for the elastic constants, 13 runs (28 atoms, 32 k-points, spin-polarised): from 54 min (4 steps) to 3.2 h (7 steps) on 16 vCPUs, summing to 20 h."]}}